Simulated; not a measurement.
{"formula": "BaZr(BO3)2", "space_group": "R-3", "property": "point defect", "of": {"defect": "La on Ba's site"}, "method": {"name": "HSE06 supercell at one k-point, with the atoms held where r²SCAN left them after a search in PBEsol, and corrected for its size", "program": "VASP 6.6.1, with our DFT code for the band gap and the permittivities, and pydefect 0.10.1 for the correction"}, "notes": ["Charges from +1 to −3 were calculated, in a supercell of 60 atoms whose images lie 9.7 Å apart. There, at one mean-value k-point, away from Γ, VASP relaxed 20 defect structures with PBEsol, and then, with r²SCAN, the best at each charge that the defect held. A relaxation stops, often at its first step in the second functional, once it is predicted to gain under 4 meV more in the first or 8 meV in the second, and that gain is counted. One that runs out of steps may have up to 50 meV left. The size correction (after Kumagai and Oba) uses a static permittivity of 13.1 to 14.2 by axis.", "This La has its usual valence at a charge of +1, so at −3 the last electrons may be trapped on the host's atoms beside it. Only the nearest neighbours are listed, so longer bonds may be left out.", "The remaining notes are on the crystal's structure and ground state.", "The gap in r²SCAN is typically 20 to 30% too narrow, by our tests."], "caution": "Some of these results are doubtful; see the notes after them.", "structure": {"cell": {"a": 5.182, "c": 16.957}, "sites": [["Ba", "3a", 0, 0, 0], ["Zr", "3b", 0, 0, 0.5], ["B", "6c", 0, 0, 0.2384], ["O", "18f", 0.0345, 0.4619, 0.9066]], "relaxed_in": "r²SCAN", "starting_structure": "a calculated one from the Alexandria database"}, "values": {"host_band_gap_eV": 6.05, "stable_charges": null, "transition_levels": [{"charges": "+1/-3", "above_valence_band_eV": null, "below_conduction_band_eV": null}]}, "ground_state": {"method": "r²SCAN", "program": "our DFT code", "energy_above_hull_meV_per_atom": 0, "magnetic_order": "none"}, "notes_on_the_results": {"notes": ["VASP then ran HSE06 on three of the defect's structures and on the perfect cell, with the atoms held. Those are the states that were stable in r²SCAN or might become so, with any other spin that lay lowest in PBEsol but that neither of the two could hold, and the hybrid hasn't tested any other charge. The valence-band top is the perfect cell's highest level, moved by r²SCAN's step from its k-point to the true top, and the gap of 6.1 eV is HSE06's by our DFT code.", "The study in r²SCAN has these doubts. At a charge of 0 the electron settles on La, whose empty 4f levels r²SCAN puts too low, so that charge's energy and levels aren't settled. The hybrid ran only on its structures, so a level beside a charge of 0 isn't settled here either.", "As the Fermi level rises through the gap, the defect's charge seems to go from +1 to −3. (+1/−3) isn't settled: at a charge of 0, the study in r²SCAN, with self-interaction taken out, traps its electron, and the hybrid binds it less than that study does, and by under 0.6 eV if at all, on a structure from that study. The charge of +1 may not be stable at all, since the state at a charge of −2 may lie lower. The charge of −3 may not be stable at all, since the state at a charge of 0 may lie lower.", "Counting from the valence-band top, the study from r²SCAN's energies, in the same gap, has (+1/0) at 3.97 eV. That study's energy at a charge of 0 isn't plain r²SCAN's, whose self-interaction tends to spread a carrier. The trapped electron's energy is taken from its orbital, as calculated in the same structure without that carrier. Not all of that study's levels are settled.", "At a charge of +1, it has 12 O at 2.55 to 3.37 Å and 6 B at 3.32 to 3.35 Å, where Ba had 12 O at 2.80 to 3.29 Å and 6 B at 3.40 Å. At a charge of −3, it has 8 O at 2.43 to 3.01 Å and 4 B at 2.69 to 3.60 Å, where Ba had 12 O at 2.80 to 3.29 Å and 6 B at 3.40 Å (of which 2 B are now 3.64 to 4.08 Å away and 4 O are now 3.46 to 3.98 Å away), and lies 0.7 Å off the site.", "With self-interaction taken out, the study in r²SCAN traps an electron 2.09 eV from the conduction-band bottom, at a charge of 0. Methods can differ by half an eV or more on such a carrier, even on one structure.", "At a charge of −3 at least one starting structure didn't settle, or rearranged the whole cell, and is left out. Where La has a partly filled d or f shell, its levels are less sure, since its structures and spins come from semilocal functionals, and a hybrid too can misplace such a shell.", "These further numbers aren't settled. A state at a charge of 0 isn't counted, since a carrier is bound less than in r²SCAN with its self-interaction taken out. If it is counted, then by HSE06's own states, at +1, 0 and −3, (+1/−3) lies 0.33 eV below the conduction-band bottom, and the metastable (+1/0) lies 0.29 eV below the conduction-band bottom.", "No starting structure put a second electron into the first one's distortion, so a state with two may lie lower than any here, which would deepen its level or add one.", "HSE06 often makes so wide a gap too narrow, by a few tenths of an eV or, in the widest, by over 2 eV, so levels may lie further from one edge or both than is given, and one just inside the true gap may be missed.", "Another form of this crystal is 1 meV per atom lower, so this one may be unstable to a distortion that this supercell can't hold."], "on_the_method": {"known_error": "Twenty donors' levels were 0.13 eV from measured ones on average, but the eight deeper than 0.1 eV were 0.3 off and the worst 1.2."}}, "run_times": {"this_property": ["Our DFT code, r²SCAN single point (10 atoms, 81 k-points): 5 s on 4 vCPUs (Intel Xeon).", "Our DFT code, HSE06 single point with band energies (10 atoms, 50 k-points, bands at 1 k-point): 13 s on 16 vCPUs (Intel Xeon).", "Our DFT code, r²SCAN single point with band energies (10 atoms, 196 k-points, bands at 4 k-points): 8 s on 4 vCPUs (Intel Xeon).", "Our DFT code, r²SCAN DFPT Γ-point phonons, permittivity and Born charges with their ground state (10 atoms, 81 k-points, further k-points of its own for the field's response): 11 s on 16 vCPUs (AMD EPYC).", "pydefect, finite-size charge corrections, 29 runs: 1 to 4 s each on 4 vCPUs, summing to 73 s.", "Its runs, timed or not, include those on the perfect crystal, and the semilocal search for the defect's structures."]}}